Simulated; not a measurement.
{"formula": "BaBS3", "space_group": "P1", "property": "band gap", "method": {"name": "HSE06, without phonons or spin–orbit coupling, but for the values that name the coupling", "program": "dft", "known_error": "In our tests on 150 semiconductors to which it gave 1 to 4 eV, HSE06 missed the measured gap by 0.3 eV on average, and was up to about 1 eV too narrow in ionic ones."}, "notes": ["Coordinates of k are in the reciprocal axes of the conventional cell."], "values": {"band_gap_eV": 2.5, "gap_type": "indirect, but nearly direct", "valence_top_at": "zone-boundary point k = (0.5, 0, 0.5)", "conduction_bottom_at": "zone-boundary point k = (0.5, 0, 0)", "least_direct_gap_eV": 2.53, "least_direct_gap_at": "zone-boundary point k = (0.5, 0, 0)", "band_gap_with_spin_orbit_eV": 2.49}, "structure": {"cell": {"a": 4.38, "b": 6.617, "c": 9.372, "alpha": 70.56, "beta": 78.41, "gamma": 89.7}, "sites": [["Ba", "1a", 0, 0, 0], ["Ba", "1a", 0.2081, 0.6814, 0.5655], ["B", "1a", 0.2783, 0.3272, 0.232], ["B", "1a", 0.5497, 0.592, 0.8777], ["S", "1a", 0.3848, 0.5874, 0.0752], ["S", "1a", 0.42, 0.0743, 0.2376], ["S", "1a", 0.5927, 0.3672, 0.8095], ["S", "1a", 0.638, 0.8687, 0.751], ["S", "1a", 0.8134, 0.6377, 0.3421], ["S", "1a", 0.9913, 0.3358, 0.3994]], "relaxed_in": "r²SCAN+rVV10", "starting_structure": "a calculated one from the Alexandria database"}, "ground_state": {"method": "r²SCAN+rVV10", "program": "dft", "energy_above_hull_meV_per_atom": 54, "band_gap_eV": 1.86, "magnetic_order": "none"}, "notes_on_the_results": {"notes": ["The gap with spin–orbit coupling is HSE06's, less the 0.01 eV that the coupling takes from the gap in r²SCAN on this structure."]}, "run_times": {"this_property": ["HSE06 single point with band energies (10 atoms, 36 k-points, bands at 4 k-points): 18 s on 16 vCPUs (AMD EPYC).", "r²SCAN single point (10 atoms, 36 k-points): 12 s on 4 vCPUs (AMD EPYC).", "r²SCAN single point (10 atoms, 160 k-points): 10 s on 16 vCPUs (AMD EPYC).", "r²SCAN single point with band energies (10 atoms, 36 k-points, bands at 154 k-points): 11 s on 16 vCPUs (AMD EPYC).", "r²SCAN single point with band energies (10 atoms, 36 k-points, bands at 14 k-points): 11 s on 4 vCPUs (AMD EPYC).", "r²SCAN+SOC single point with band energies (10 atoms, 36 k-points, with a search for the band edges over many further k-points): 38 s on 16 vCPUs (AMD EPYC).", "Together these used 22 vCPU-minutes.", "Of these, the runs added for a study of the band edges with spin–orbit coupling (methods run: r²SCAN, r²SCAN+SOC) used 17 vCPU-minutes.", "A calculation may also rest on runs that weren't added for it."]}}